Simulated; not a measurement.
{"formula": "SrCa7Mn6Cr2O23", "space_group": "P1", "property": "relaxed structure and formation energy", "method": {"name": "r²SCAN+U (U = 1.7 eV on Mn and 1 eV on Cr)", "program": "dft", "known_error": "On oxides and halides with a U in our tests, it missed measured formation enthalpies by 0.03 eV per atom and volumes by 1% on average. Its competing phases and elements may have used any of our builds. Put on one zero, their energies agreed within 0.13 meV per atom in nine of ten, but about one magnetic run in fifty ended in another state."}, "notes": ["A learned potential took the relaxation's first steps, and DFT finished it. No distortion of lower symmetry was looked for, except any that an order of spins or orbitals brings, so the crystal may be unstable against one.", "The hull is built from a list of measured and predicted phases of these elements, in the same method. Most of those were relaxed by a learned potential and then loosely by DFT, which in a few left the potential's cell as it was.", "The energies of the metals with a U, and of O₂, F₂ and Cl₂, each have a shift that is fitted to measured formation enthalpies.", "A label such as Ca1 counts that element's sites, in the structure's order.", "The formation energy is relative to fcc Sr (ferromagnetic in r²SCAN, unlike the real metal; the moments lower that metal by about 8 meV per Sr atom), fcc Ca, Mn's fitted energy, Cr's fitted energy and O₂'s fitted energy.", "In our tests on oxides, the gap in r²SCAN with a U missed measured ones by 0.5 eV on average, and was about as often too wide as too narrow.", "r²SCAN+U can choose the wrong magnetic order, or give one to a crystal that really has none."], "caution": "Some of these results are doubtful; see the notes after them.", "structure": {"cell": {"a": 7.474, "b": 7.551, "c": 7.553, "alpha": 89.95, "beta": 89.77, "gamma": 89.73}, "sites": [["Sr", "1a", -0.0042, 0.0003, 0.0024], ["Ca", "1a", 0.0182, 0.5171, 0.9897], ["Ca", "1a", 0.4489, 0.4862, 0.4954], ["Ca", "1a", 0.4743, 0.9628, 0.4963], ["Ca", "1a", 0.4858, 0.9941, 0.9985], ["Ca", "1a", 0.507, 0.505, 0.9965], ["Ca", "1a", 0.9859, 0.4777, 0.5027], ["Ca", "1a", 0.9873, 0.9737, 0.5042], ["Mn", "1a", 0.2416, 0.737, 0.2476], ["Mn", "1a", 0.243, 0.2383, 0.7514], ["Mn", "1a", 0.2431, 0.7395, 0.7471], ["Mn", "1a", 0.7375, 0.2437, 0.7411], ["Mn", "1a", 0.7408, 0.7369, 0.745], ["Mn", "1a", 0.7426, 0.733, 0.2423], ["Cr", "1a", 0.2389, 0.2388, 0.2505], ["Cr", "1a", 0.7302, 0.2489, 0.2718], ["O", "1a", 0.1958, 0.2647, -0.0057], ["O", "1a", 0.2068, 0.4948, 0.2811], ["O", "1a", 0.2107, 0.4899, 0.7162], ["O", "1a", 0.2186, 0.7716, 0.4988], ["O", "1a", 0.273, 0.7086, 0.9957], ["O", "1a", 0.2753, 0.9867, 0.7754], ["O", "1a", 0.2737, 0.9818, 0.2234], ["O", "1a", 0.2894, 0.2139, 0.508], ["O", "1a", 0.4929, 0.2776, 0.2075], ["O", "1a", 0.4929, 0.7048, 0.7092], ["O", "1a", 0.494, 0.2668, 0.8038], ["O", "1a", 0.4932, 0.7044, 0.2787], ["O", "1a", 0.7031, 0.7642, 0.9888], ["O", "1a", 0.6991, 0.305, 0.4874], ["O", "1a", 0.7094, 0.9925, 0.7182], ["O", "1a", 0.7106, 0.0203, 0.228], ["O", "1a", 0.7788, 0.4905, 0.7803], ["O", "1a", 0.777, 0.45, 0.163], ["O", "1a", 0.7804, 0.7207, 0.4935], ["O", "1a", 0.9905, 0.2085, 0.7134], ["O", "1a", 0.9936, 0.7689, 0.7747], ["O", "1a", 0.9929, 0.7614, 0.2167], ["O", "1a", 0.9807, 0.2081, 0.2991]], "relaxed_in": "r²SCAN+U (U = 1.7 eV on Mn and 1 eV on Cr)", "before_relaxation": {"source": "a calculated one from the Alexandria database", "space_group": "P1", "cell": {"a": 7.656, "b": 7.688, "c": 7.704, "alpha": 89.91, "beta": 89.78, "gamma": 89.53}, "sites": [["Sr", "1a", 0, 0, 0], ["Ca", "1a", 0.0197, 0.5226, 0.9825], ["Ca", "1a", 0.4466, 0.4853, 0.4986], ["Ca", "1a", 0.4686, 0.9552, 0.5026], ["Ca", "1a", 0.4854, 0.9894, 0.989], ["Ca", "1a", 0.5096, 0.5103, 0.9897], ["Ca", "1a", 0.9835, 0.4777, 0.5108], ["Ca", "1a", 0.9842, 0.9704, 0.5143], ["Mn", "1a", 0.2424, 0.7366, 0.2479], ["Mn", "1a", 0.2429, 0.2383, 0.753], ["Mn", "1a", 0.2428, 0.7386, 0.7468], ["Mn", "1a", 0.7352, 0.2439, 0.7349], ["Mn", "1a", 0.7406, 0.7373, 0.7432], ["Mn", "1a", 0.7433, 0.7358, 0.2419], ["Cr", "1a", 0.229, 0.2381, 0.2556], ["Cr", "1a", 0.7167, 0.2525, 0.2615], ["O", "1a", 0.1882, 0.2679, 0.0043], ["O", "1a", 0.2048, 0.4871, 0.2944], ["O", "1a", 0.2084, 0.4878, 0.7159], ["O", "1a", 0.2163, 0.7758, 0.4967], ["O", "1a", 0.2763, 0.7051, 0.9977], ["O", "1a", 0.2759, 0.9878, 0.7765], ["O", "1a", 0.2814, 0.9888, 0.2168], ["O", "1a", 0.2969, 0.2118, 0.5047], ["O", "1a", 0.4873, 0.284, 0.2081], ["O", "1a", 0.4933, 0.7019, 0.7063], ["O", "1a", 0.4952, 0.2674, 0.8108], ["O", "1a", 0.4953, 0.7012, 0.2852], ["O", "1a", 0.6969, 0.7643, 0.9911], ["O", "1a", 0.703, 0.3112, 0.4806], ["O", "1a", 0.7038, 0.9938, 0.7115], ["O", "1a", 0.7143, 0.0289, 0.2231], ["O", "1a", 0.782, 0.4886, 0.781], ["O", "1a", 0.7832, 0.4384, 0.1537], ["O", "1a", 0.7896, 0.7227, 0.4904], ["O", "1a", 0.9886, 0.2038, 0.7148], ["O", "1a", 0.9917, 0.7705, 0.7769], ["O", "1a", 0.9931, 0.7576, 0.2056], ["O", "1a", 0.9944, 0.1982, 0.3031]]}}, "values": {"formation_energy_eV_per_atom": -2.568, "energy_above_hull_meV_per_atom": 55, "band_gap_eV": 0.46, "gap_is_direct": false, "least_direct_gap_eV": 0.51, "density_g_per_cm3": 4.56, "volume_Å3_per_atom": 10.93, "magnetic_order": "ferrimagnetic", "kind_of_order_is_decided_in_this_method": false, "net_moment_μB_per_formula_unit": 6.0, "dimensions_of_bonding": 3, "is_polar": true, "nearest_neighbours_Å": {"Cr–O": 1.7, "Mn–O": 1.87, "Ca–O": 2.28, "Sr–O": 2.42}, "neighbours": {"Sr": "11 O at 2.42 to 3.04 Å", "Ca1": "8 O at 2.28 to 2.62 Å [1 more O at 3.00 Å]", "Ca2 and Ca5": "9 O at 2.31 to 2.96 Å [more O from 3.05 Å]", "Ca3": "10 O at 2.34 to 3.09 Å and 2 Mn at 3.07 and 3.09 Å [2 more O at 3.23 to 3.27 Å]", "Ca4": "8 O at 2.31 to 2.69 Å [2 more O at 2.97 to 3.04 Å]", "Ca6": "12 O at 2.34 to 3.04 Å", "Ca7": "11 O at 2.30 to 3.01 Å [1 more O at 3.30 Å]", "Mn1, Mn2, Mn3 and Mn5": "6 O at 1.87 to 1.95 Å [MnO₆ octahedron]", "Mn4": "5 O at 1.89 to 1.99 Å [MnO₅ square pyramid]", "Mn6": "6 O at 1.89 to 2.23 Å [MnO₆ octahedron, uneven bonds, angles 79 to 102°]", "Cr1": "6 O at 1.95 to 1.99 Å [CrO₆ octahedron]", "Cr2": "5 O at 1.70 to 1.91 Å", "O1": "1 Mn at 1.88 Å, 1 Cr at 1.97 Å (Mn–O–Cr 157°), 3 Ca (1 at 2.32, 1 at 2.96 and 1 at 2.97 Å) and 1 Sr at 2.50 Å", "O2": "1 Mn at 1.87 Å, 1 Cr at 1.96 Å (Mn–O–Cr 159°) and 3 Ca (1 at 2.35, 1 at 2.43 and 1 at 2.62 Å)", "O3, O5, O10, O12 and O17": "2 Mn at 1.89 to 1.93 Å (155 to 161° apart) and 3 Ca at 2.32 to 2.69 Å", "O4": "2 Mn at 1.90 and 1.92 Å (162° apart) and 4 Ca (2 at 2.30 to 2.40 and 2 at 2.75 to 2.83 Å)", "O6, O13 and O20": "2 Mn at 1.87 to 1.95 Å (158 to 161° apart), 2 Ca at 2.31 to 2.58 Å and 1 Sr at 2.69 to 2.83 Å", "O7": "1 Mn at 1.87 Å, 1 Cr at 1.97 Å (Mn–O–Cr 161°), 2 Ca at 2.32 and 2.56 Å and 1 Sr at 2.67 Å", "O8": "1 Mn at 1.88 Å, 1 Cr at 1.99 Å (Mn–O–Cr 156°) and 3 Ca (1 at 2.34, 1 at 2.38 and 1 at 2.90 Å)", "O9": "2 Cr at 1.85 and 1.95 Å (151° apart) and 3 Ca (1 at 2.34, 1 at 2.66 and 1 at 2.70 Å)", "O11 and O19": "2 Mn at 1.89 to 1.93 Å (151 to 162° apart) and 3 Ca (2 at 2.32 to 2.53 and 1 at 2.88 to 2.92 Å)", "O14": "1 Cr at 1.70 Å, 1 Mn at 1.99 Å (Cr–O–Mn 148°) and 3 Ca (1 at 2.31, 1 at 2.52 and 1 at 3.09 Å)", "O15": "2 Mn at 1.92 and 1.95 Å (163° apart), 3 Ca (1 at 2.44, 1 at 2.63 and 1 at 2.69 Å) and 1 Sr at 3.04 Å", "O16": "1 Cr at 1.76 Å, 1 Mn at 2.18 Å, 3 Ca (1 at 2.43, 1 at 2.72 and 1 at 2.96 Å) and 1 Sr at 2.73 Å", "O18": "1 Cr at 1.76 Å, 1 Mn at 2.23 Å and 3 Ca (1 at 2.28, 1 at 2.42 and 1 at 3.02 Å)", "O21 and O22": "2 Mn at 1.88 to 1.92 Å (161 to 162° apart), 1 Sr at 2.42 to 2.45 Å and 2 Ca at 2.51 to 2.70 Å", "O23": "2 Cr at 1.91 and 1.98 Å (157° apart), 2 Ca at 2.35 and 2.55 Å and 1 Sr at 2.74 Å"}, "shortest_distances_of_other_pairs_Å": {"Ca–Mn": 3.0, "Ca–Cr": 3.07, "Sr–Cr": 3.18, "Sr–Mn": 3.2, "Ca–Ca": 3.46, "Mn–Cr": 3.55, "Sr–Ca": 3.65, "Cr–Cr": 3.68, "Mn–Mn": 3.7}, "lowest_mixture_of_other_formulas": [{"formula": "Ca2MnO4", "space_group": "I4_1/acd", "share_of_atoms": 0.359, "formation_energy_eV_per_atom": -2.784, "structure_is_from": "the Materials Project"}, {"formula": "Ca2Mn3O8", "space_group": "C2/m", "share_of_atoms": 0.333, "formation_energy_eV_per_atom": -2.432, "structure_is_from": "the Materials Project"}, {"formula": "CaCr2O4", "space_group": "Pnma", "share_of_atoms": 0.179, "formation_energy_eV_per_atom": -2.708, "structure_is_from": "the Materials Project"}, {"formula": "SrMnO3", "space_group": "C222_1", "share_of_atoms": 0.128, "formation_energy_eV_per_atom": -2.551, "structure_is_from": "the Materials Project"}], "energy_above_that_mixture_meV_per_atom": 55}, "notes_on_the_results": {"notes": ["Through its 11 O, Sr shares faces with 5 Ca, 5 Mn and 1 Cr, edges with 1 Mn and 1 Cr, and corners with 12 Ca. Through its 8 to 12 O, each Ca shares faces with 0 to 2 Sr, 0 to 5 Ca, 0 to 6 Mn and 0 to 2 Cr, edges with 0 to 6 Ca, 0 to 6 Mn and 0 to 2 Cr, and corners with 0 to 4 Sr, 4 to 8 Ca, 0 to 2 Mn and 0 to 1 Cr. Through its 5 to 6 O, each Mn shares faces with 0 to 1 Sr and 1 to 5 Ca, edges with 0 to 1 Sr and 2 to 5 Ca, and corners with 0 to 1 Ca, 4 to 6 Mn (Mn–O–Mn 151 to 163°) and 0 to 2 Cr. Through its 6 O, Cr1 shares faces with 1 Sr and 3 Ca, edges with 4 Ca, and corners with 4 Mn and 2 Cr (Cr–O–Cr 151 to 157°). Through its 5 O, Cr2 shares a face with 1 Ca, edges with 1 Sr and 5 Ca, and corners with 1 Ca, 3 Mn and 2 Cr (Cr–O–Cr 151 to 157°).", "No other structure of this formula was found to lie lower.", "The magnetic order is undecided, since the lowest states are too close to rank with confidence.", "Occupations of the d shells' natural orbitals, out of 1 for each spin, with U = 1 eV on Cr and 1.7 eV on Mn: Mn1, majority 0.99 × 3, 0.46, 0.44 and minority 0.33, 0.31, 0.18, 0.16, 0.15; Mn2, majority 0.99 × 3, 0.47, 0.44 and minority 0.33, 0.31, 0.17, 0.16, 0.14; Mn3, majority 0.99 × 3, 0.47 × 2 and minority 0.32, 0.31, 0.16, 0.15 × 2; Mn4, majority 0.99 × 3, 0.94, 0.46 and minority 0.26, 0.14, 0.12, 0.10 × 2. Other sites are left out.", "The electrons with a U may settle in several states, and this is the lowest that a search found in this cell.", "The band gap is indirect, from a point near k = (−0.17, 0.07, 0.3) to the zone-boundary point k = (0, 0.5, 0). Both edges of the gap belong to the majority spin. The least direct gap within one spin lies at Γ. Here k is in the reciprocal axes of the conventional cell."]}, "run_times": {"relaxation_and_ground_state": ["The learned potential PET-OMat, first guess at the structure, which DFT may not use (39 atoms): 14 s on 4 vCPUs (AMD EPYC).", "r²SCAN+U single point, 77 runs (spin-polarised): from 21 s (39 atoms, 16 k-points, light settings) to 6.8 min (78 atoms, 112 k-points) on 16 vCPUs, summing to 2.5 h.", "r²SCAN+U search for the lowest filling of the orbitals (39 atoms, 8 k-points, spin-polarised, light settings): 3.3 min on 16 vCPUs (AMD EPYC).", "r²SCAN+U search for the lowest filling of the orbitals (39 atoms, 8 k-points, spin-polarised, light settings): 2.0 min on 4 vCPUs (Intel Xeon).", "r²SCAN+U relaxation, 6 runs (spin-polarised): from 2.9 min (39 atoms, 48 k-points, 7 steps) to 15 min (39 atoms, 96 k-points, 23 steps) on 16 vCPUs (AMD EPYC), summing to 38 min.", "r²SCAN+U single point with band energies, 3 runs (39 atoms, 224 k-points, spin-polarised): from 4.0 min (bands at 15 k-points) to 7.2 min (bands at 175 k-points) on 16 vCPUs (AMD EPYC), summing to 16 min.", "Together these used 56 vCPU-hours."]}}